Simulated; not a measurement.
{"formula": "MgGeO3", "space_group": "Pbca", "property": "point defect", "of": {"defect": "Mg on Ge's site", "site": ["Ge", "8c", 0.1939, 0.0278, 0.8398]}, "method": {"name": "HSE06 supercell at one k-point, with the atoms held where r²SCAN left them after a search in PBEsol, and corrected for its size", "program": "VASP 6.6.1, with our DFT code for the band gap and the permittivities, and pydefect 0.10.1 for the correction", "known_error": "This sort of defect wasn't checked systematically, but donors' levels deeper than 0.1 eV were 0.3 eV from measured ones on average, and anion vacancies' 0.5 eV."}, "notes": ["The remaining notes are on the crystal's structure and ground state.", "A real form can lie above another if it is made at high pressure or temperature. DFT can also misrank two forms, as r²SCAN puts rutile above anatase, and hcp Co above bcc.", "The gap in r²SCAN is typically 20 to 30% too narrow, by our tests."], "caution": "Some of these results are doubtful; see the notes after them.", "structure": {"cell": {"a": 5.344, "b": 18.852, "c": 8.947}, "sites": [["Mg", "8c", 0.1506, 0.1233, 0.1569], ["Mg", "8c", 0.1583, 0.1222, 0.5115], ["Ge", "8c", 0.0406, 0.7293, 0.6547], ["Ge", "8c", 0.1939, 0.0278, 0.8398], ["O", "8c", 0.0195, 0.6791, 0.1596], ["O", "8c", 0.0335, 0.6871, 0.4853], ["O", "8c", 0.1283, 0.5557, 0.678], ["O", "8c", 0.1616, 0.1931, 0.7085], ["O", "8c", 0.1696, 0.5696, 0.988], ["O", "8c", 0.184, 0.5647, 0.3379]], "relaxed_in": "r²SCAN", "starting_structure": "a calculated one from the Materials Project"}, "values": {"stable_charges": null, "transition_levels": null}, "ground_state": {"method": "r²SCAN", "program": "our DFT code", "energy_above_hull_meV_per_atom": 6, "magnetic_order": "none"}, "notes_on_the_results": {"notes": ["Charges from +2 to −2 were calculated, in a supercell of 160 atoms whose images lie 10.4 Å apart. There, at one mean-value k-point, away from Γ, VASP relaxed 17 defect structures with PBEsol, and then, with r²SCAN, the best at each charge that the defect held. A relaxation stops, often at its first step in the second functional, once it is predicted to gain under 4 meV more in the first or 8 meV in the second, and that gain is counted. One that runs out of steps may have up to 50 meV left. The size correction (after Kumagai and Oba) uses a static permittivity of 7.6 to 8.0 by axis. Of two sites it is on the one that is lowest at a charge of −2, by 0.51 eV in PBEsol. Its other charges were started only there, and on another site its levels may differ.", "VASP then ran HSE06 on five of the defect's structures and on the perfect cell, with the atoms held. Those are the states that were stable in r²SCAN or might become so, and the hybrid hasn't tested any other charge. The valence-band top is the perfect cell's highest level, moved by r²SCAN's step from its k-point to the true top, and the gap of 5.0 eV is HSE06's by our DFT code.", "Its levels in HSE06 aren't settled, since not every run finished soundly.", "Counting from the valence-band top, the study from r²SCAN's energies, in the same gap, has (+2/+1) at 0.55 eV; (+1/−1) at 1.02 eV; (−1/−2) at 2.84 eV. Not all of that study's levels are settled.", "These further numbers aren't settled. By HSE06's own states, at +2, +1, −1 and −2, (+2/+1) lies 0.61 eV above the valence-band top, (+1/−1) lies 1.14 eV above the valence-band top and (−1/−2) lies 2.14 eV below the conduction-band bottom.", "The remaining notes are on the crystal's structure and ground state.", "The crystal lies 6 meV per atom above another structure of this formula, a measured one (COD 9000963) in space group C2/c."]}, "run_times": {"this_property": ["Our DFT code, r²SCAN single point (80 atoms, 12 k-points): 13 s on 16 vCPUs (AMD EPYC).", "Our DFT code, HSE06 single point (80 atoms, 8 k-points): 3.9 min on 32 vCPUs (AMD EPYC).", "Our DFT code, r²SCAN single point with band energies (80 atoms, 24 k-points, bands at 4 k-points): 32 s on 16 vCPUs (AMD EPYC).", "Our DFT code, r²SCAN DFPT Γ-point phonons, permittivity and Born charges with their ground state (80 atoms, 12 k-points, further k-points of its own for the field's response): 18 min on 16 vCPUs (Intel Xeon).", "pydefect, finite-size charge corrections, 21 runs: 2 to 4 s each on 4 vCPUs, summing to 60 s.", "Its runs, timed or not, include those on the perfect crystal, and the semilocal search for the defect's structures."]}}